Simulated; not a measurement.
{"property": "migration barrier of a dopant or an impurity", "host": "WSe2", "host_structure": "bulk 2H", "guest": "Fe", "defect": "interstitial Fe", "charge": 1, "unpaired_electrons": 3, "choice_of_charge": "A rough first look in r²SCAN tried the charges +3, +2, +1 and 0, and set aside +3, for which it had no lowest form that held its carriers. This one was taken as the lowest of the rest over part of the gap. It needn't be the stable one at a given Fermi level.", "definition": "The highest point of the lowest path that was found on which the guest can travel without end in at least one direction, counted from the defect's lowest form (a form is a relaxed local minimum), at a fixed charge and spin. As for diffusion in equilibrium, the path needn't pass through that form, though a guest that starts there has to get out of it first. The guest may take a host atom's site while that atom stays beside it (within 3.3 Å for the lowest form, unless the path has a lower one, and about 4.7 Å on the way, or 0.3 Å more in the larger cell). It leaves out the energy to form the defect, and any trapping at others.", "method": "Plane-wave PAW DFT in our DFT code, on the host's measured lattice (Schutte et al., 1987, doi:10.1016/0022-4596(87)90057-0), with the supercell fixed and all atoms free, but for one far atom in each layer, whose two coordinates along the layer were fixed to keep the layers in register. Forms were relaxed from many starts and joined by climbing-image elastic bands, in r²SCAN at 420 eV, in 72 sites with one mean-value k-point. The search then went on from its low forms and hops in 192 sites with one mean-value k-point. In all it took 123 relaxations and 59 bands in r²SCAN. r²SCAN's barrier is from single points on the deciding structures, at 520 eV with 2×2×2 k-points. HSE06's adds to each of those the change from r²SCAN to HSE06 in the 72-site cell, where both relaxed the forms and the bands. HSE06 had no search of its own. The number of unpaired electrons was held, and a path on which it changes could be lower. A charged cell has a uniform background, and no correction, which would nearly cancel in a barrier. There is no zero-point, thermal, spin–orbit or added dispersion term.", "known_errors": "Against measured barriers of interstitials, r²SCAN missed 13 in covalent semiconductors, mostly silicon, by 0.11 eV on average (at worst 0.75 too low); 5 of H, Li and He in TiO₂, SnO₂ and In₂O₃ by 0.42 eV on average (at worst 1.15 too low); and 10 loosely measured ones, most in nitrides, by 0.43 eV on average (at worst 1.15 too low). HSE06 did about as well. None was of a halogen or in HfO₂, ZrO₂ or Al₂O₃, and a measured barrier can include trapping or be along a harder direction. The search can miss a lower form or path. A second one, with other random starts and twice the effort, moved 3 of 97 barriers by over 0.1 eV. VASP, on the same structures, came within 0.02 eV of 18 r²SCAN barriers of closed-shell defects in hosts with a gap, on average, and 0.11 at worst.", "migration_barrier_eV": {"r2SCAN": 0.49, "HSE06": 0.45}, "r2SCAN_barrier_is_for_travel": "within the (0 0 1) plane", "directions": {"about": "These are r²SCAN's as relaxed, and those by extent count from form A. Directions and planes are in the conventional cell, and stand for their equivalents, which together may span more dimensions than one path does. All but the lowest had a lighter search, and so are upper bounds.", "r2SCAN_barriers_by_extent_of_travel_eV": {"within the (0 0 1) plane": 0.49, "in all three dimensions": 1.98}}, "path": {"about": "Structures and energies here are r²SCAN's as relaxed, before the final single points, and energies count from form A. A letter stands for all of a form's copies by symmetry, and a hop may be taken either way. Up to five of the lowest forms are listed, with those on the path. Other atoms than those named may lie well off their sites.", "forms": {"A": {"r2SCAN_energy_eV": 0.0, "is": "Fe between the sites. Nearest to the guest are 4 Se at 2.25 to 2.32 Å."}, "B": {"r2SCAN_energy_eV": 0.02, "is": "Fe between the sites. Nearest to the guest are 6 Se at 2.51 Å."}, "C": {"r2SCAN_energy_eV": 1.2, "is": "Fe between the sites. Nearest to the guest are 3 Se at 2.22 Å and 3 W at 2.53 Å."}, "D": {"r2SCAN_energy_eV": 1.6, "is": "Fe between the sites. Nearest to the guest are 3 W at 2.28 Å and 6 Se at 2.50 to 2.51 Å."}}, "hops": [{"hop": 1, "between": ["A", "B"], "largest_moves": "Fe by 1.9 Å", "r2SCAN_energies_along_it_eV": [0.0, 0.17, 0.49, 0.2, 0.02], "is_the_highest": true, "its_moments_or_occupations_change_on_the_way": true}], "a_sequence_of_hops_that_repeats": [1, 1], "at_the_highest_saddle": "Nearest to the guest are 3 Se at 2.26 to 2.30 Å."}, "other_spins_with_energies_over_this_lowest_form": [{"unpaired_electrons": 1, "lowest_form_eV": {"r2SCAN_in_the_smaller_cell": 0.64}, "top_of_its_path_eV": {"r2SCAN_in_the_smaller_cell": 1.34}}], "r2SCAN_as_relaxed_by_sites_in_the_supercell_eV": {"72": 0.5, "192": 0.49, "72, for the larger cell's form and saddle": 0.49}, "structures": {"about": "The cells are the host's measured ones. The atoms are those within 4.5 Å of the guest, in Å from it, as r²SCAN relaxed them. The saddle needn't lie beside the lowest form.", "space_group": "P6_3/mmc (194)", "conventional_cell_ang": [[3.282, 0.0, 0.0], [-1.641, 2.842, 0.0], [0.0, 0.0, 12.96]], "supercell_ang": [[13.128, 0.0, 0.0], [-6.564, 11.369, 0.0], [0.0, 0.0, 25.92]], "lowest_form": ["Fe 0.00 0.00 0.00", "Se 0.00 0.00 2.25", "Se -1.72 -0.99 -1.22", "Se 1.72 -0.99 -1.21", "Se 0.00 1.98 -1.21", "W 0.00 0.00 -2.87", "Se -1.63 2.83 2.08", "Se 1.63 2.83 2.08", "Se -3.27 -0.01 2.08", "Se 3.27 -0.01 2.08", "Se 1.64 -2.83 2.08", "Se -1.64 -2.83 2.08", "Se 0.00 -3.79 -1.17", "Se -3.29 1.90 -1.17", "Se 3.29 1.90 -1.17", "W 0.00 1.94 3.79", "W -1.68 -0.97 3.79", "W 1.68 -0.97 3.79", "W -1.67 2.85 -2.86", "W 1.64 -2.87 -2.86", "W -1.64 -2.87 -2.86", "W 1.67 2.85 -2.86", "W 3.31 0.02 -2.86", "W -3.31 0.02 -2.86"], "highest_saddle": ["Fe 0.00 0.00 0.00", "Se 0.86 0.50 -2.02", "Se 0.82 -1.60 1.43", "Se -0.98 1.51 1.43", "Se 2.40 1.39 1.33", "Se -0.80 -2.34 -1.86", "Se -2.43 0.48 -1.87", "W 0.75 0.44 3.00", "Se -2.49 -1.43 1.37", "Se 2.46 -2.36 -1.87", "Se -0.81 3.32 -1.87", "W 0.84 -1.45 -3.58", "W -0.84 1.45 -3.58", "W -0.88 -2.42 3.07", "W -2.53 0.45 3.07"]}, "warnings_in_any_run_including_those_set_aside": {"cutoff_below_recommended": "The cutoff of 420 eV is below the recommended 500 eV.", "changed_orbitals": "An atom's p, d or f electrons moved to other orbitals or atoms between two SCF runs.", "changed_spin": "The magnetic moment of an atom or the cell changed by 0.7 Bohr magnetons between two SCF runs.", "neb_electronic_states": "The barrier may be based on energies from two different electronic states.", "neb_end_point": "The last end point has a residual force of 0.258 eV/Å, so the barrier from this end point is underestimated."}, "run_times": ["a first look at one charge, with several r²SCAN relaxations side by side, in our DFT code (73 atoms): 1,128 s on 16 vCPUs (AMD EPYC).", "a stretch of the search, which is many r²SCAN relaxations and elastic bands, in our DFT code, 7 runs (73 atoms): 1,526 to 10,375 s each on 16 vCPUs (AMD EPYC, Intel Xeon).", "r²SCAN single point, in our DFT code, 6 runs (73 atoms): 30 to 76 s each on 16 vCPUs (AMD EPYC, Intel Xeon).", "a stretch of the search, which is many r²SCAN relaxations and elastic bands, in our DFT code, 2 runs (193 atoms): 2,622 to 6,756 s each on 32 vCPUs (Intel Xeon).", "r²SCAN single point, at the higher cutoff and on the finer mesh, in our DFT code, 3 runs (193 atoms): 696 to 955 s each on 32 vCPUs (AMD EPYC, Intel Xeon).", "relaxations in r²SCAN and then in HSE06, in our DFT code, 2 runs (73 atoms): 668 to 1,028 s each on 16 vCPUs (AMD EPYC, Intel Xeon).", "elastic bands in r²SCAN and then in HSE06, with their ends' relaxations, in our DFT code (73 atoms): 2,566 s on 16 vCPUs (AMD EPYC).", "elastic bands in r²SCAN and then in HSE06, with their ends' relaxations, in our DFT code (73 atoms): 2,109 s on 32 vCPUs (AMD EPYC).", "HSE06 single point, in our DFT code (73 atoms): 511 s on 16 vCPUs (AMD EPYC)."]}